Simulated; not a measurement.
{"formula": "KNaLaNbO5", "space_group": "P4/nmm", "property": "Bader charges", "method": {"name": "r²SCAN, with Bader's analysis of the density", "program": "our DFT code", "known_error": "In our tests on over 100 crystals, our DFT code's and VASP's mean charges of an element differed by 0.01 e in the median, and by about 0.3 e at most, in perchlorates, where our DFT code's match a calculation with all the electrons."}, "notes": ["Sites are numbered by element in the order of the structure's list, and are given only where an element's atoms differ by 0.05 e or more.", "A Bader charge is not an oxidation state: in a salt it's usually smaller, and in an alloy it also counts how the atoms share the space.", "Our own script averages the atoms' charges, and gives any maximum of the density on a bond between two like atoms of a non-metal or metalloid to those atoms.", "The remaining notes are on the crystal's structure and ground state.", "In a wide-gap oxide of Ti, V, Nb, Ta, Mo or W, the gap in r²SCAN is typically 0 to 15% below the measured edge of absorption, by our tests."], "values": {"mean_charges_e": {"K": 0.86, "Na": 0.87, "La": 2.17, "Nb": 2.7, "O": -1.32}, "charges_of_unlike_sites_e": {"O1": -1.26, "O2": -1.33}, "mean_basin_volumes_Å3": {"K": 20.4, "Na": 8.3, "La": 17.9, "Nb": 10.4, "O": 16.4}}, "structure": {"origin_choice": 2, "cell": {"a": 5.796, "c": 8.271}, "sites": [["K", "2a", 0.75, 0.25, 0], ["Na", "2c", 0.25, 0.25, 0.2413], ["La", "2b", 0.75, 0.25, 0.5], ["Nb", "2c", 0.25, 0.25, 0.747], ["O", "2c", 0.25, 0.25, 0.9686], ["O", "8j", 0.0216, 0.0216, 0.6762]], "relaxed_in": "r²SCAN", "starting_structure": "a measured one from the Crystallography Open Database"}, "ground_state": {"method": "r²SCAN", "program": "our DFT code", "energy_above_hull_meV_per_atom": 0, "magnetic_order": "none"}, "run_times": {"this_property": ["Our DFT code, r²SCAN single point with Bader charges (18 atoms, 150 k-points): 21 s on 4 vCPUs (AMD EPYC)."]}}